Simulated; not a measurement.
{"formula": "Ag3RuF8", "space_group": "C222", "property": "magnetic ground state among collinear orders", "method": {"name": "r²SCAN", "program": "dft", "known_error": "On oxides and halides that come out as metals without a U in our tests, it told rightly whether a magnet has a net moment or is an antiferromagnet in 25 of 44, and gave moments to 32 of 38 that have no magnetic order. Its competing phases and elements may have used any of our builds. Put on one zero, their energies agreed within 0.13 meV per atom in nine of ten, but about one magnetic run in fifty ended in another state."}, "notes": ["The moments are spins alone, and a site's is that within a sphere whose radius is about 0.4 of its atom's shortest bond. That holds only a third to three quarters of a 4d or 5d ion's spin.", "A label such as Ag1 counts that element's sites, in the structure's order.", "Without a U, r²SCAN can turn an insulating oxide or halide with moments into a metal.", "r²SCAN can give a metal moments that are too large, or that the real one lacks, and can choose the wrong order."], "caution": "Some of these results are doubtful; see the notes after them.", "structure": {"cell": {"a": 5.62, "b": 10.863, "c": 7.105}, "sites": [["Ag", "2a", 0, 0, 0], ["Ag", "4k", 0.25, 0.25, 0.7648], ["Ru", "2d", 0, 0, 0.5], ["F", "4g", 0, 0.1938, 0], ["F", "4h", 0, 0.1752, 0.5], ["F", "8l", 0.2317, 0.0069, 0.6939]], "relaxed_in": "r²SCAN", "starting_structure": "a calculated one from the Alexandria database"}, "values": {"magnetic_order": "antiferromagnetic", "kind_of_order_is_decided_in_this_method": true, "net_moment_μB_per_formula_unit": 0.0, "site_moments_μB": {"Ag1": [0.22, -0.22], "Ru": [1.37, -1.37], "F1": [0.05, -0.05], "F2": [0.09, -0.09], "F3": [0.1, -0.1]}, "list_of_orders": [{"order": "the ground state's order (spins opposed in none of the Ru–Ru pairs at 5.62 Å, all at 6.13 Å and none at 7.11 Å)", "energy_meV_per_magnetic_atom": -5.9}, {"order": "spins opposed in all of the Ru–Ru pairs at 5.62 Å, half at 6.13 Å and none at 7.11 Å", "energy_meV_per_magnetic_atom": -4.3}, {"order": "parallel spins", "energy_meV_per_magnetic_atom": 0}, {"order": "spins opposed in all of the Ru–Ru pairs at 5.62 Å, half at 6.13 Å and all at 7.11 Å", "energy_meV_per_magnetic_atom": 5.1}]}, "ground_state": {"method": "r²SCAN", "program": "dft", "energy_above_hull_meV_per_atom": 80}, "notes_on_the_results": {"notes": ["By their coarse meshes of k-points, the list's energies can be several meV off.", "In a separate calculation of its elastic constants at 0 K, a strain lowered the structure's energy, so it came out mechanically unstable. These values are for it undistorted.", "Spins are parallel out to 5.62 Å, and opposed in all of the Ru–Ru pairs at 6.12 Å and in none at 7.11 Å. The spins form alternating (010) layers, 5.4 Å apart.", "This is the lowest state found from 13 collinear starts. The list's distances and energies, per Ru, are from rougher runs with fewer k-points, on the structure relaxed from parallel spins. With the two compared states relaxed and with the full k-points, this state lies 6.1 meV per Ru below parallel spins. The list leaves out further states, from +12.4 up.", "The ground state leaves out spin–orbit coupling, which is strong on Ru, and can change or remove the moments, and with them the order and any gap."]}}